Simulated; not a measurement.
{"formula": "C14H13IN2O3", "space_group": "P-1", "property": "orbital make-up of the electronic states", "method": {"name": "r²SCAN+rVV10, with Löwdin's projections of the states", "program": "our DFT code", "known_error": "In our tests on 61 crystals, our DFT code and VASP agreed within 0.05 eV on a centre and 1 point on a share nine times in ten, but another choice of orbitals often changes a share by 10 to 60% of itself, and typically moves a centre by 0.1 eV, or by 0.3 for an early metal's d and 0.7 for a metal's p."}, "notes": ["Our DFT code projects the states on free atoms' orbitals, made orthogonal by Löwdin's method, and our own script averages over energy, so counts and shares are approximate.", "A shell's centre is the mean energy of the middle 80% of its filled states, over all its element's atoms, and its marks are the means around their 10% and 90% points. Its count includes its share of the bonds, so a formally empty shell has one too.", "What a shell has below the lowest energy that is counted, as in the 2s bands of N, O and F, is left out, so its count can be short.", "Energies are from the valence-band top, and states are counted down to −12 eV. A shell may have gaps between its marks, so its centre is a mean and needn't be a level. Weight in a distant band can pull a mark far out, and the centre too.", "The shares of the highest filled and the lowest empty state are means over any states that are degenerate with them. Those within 0.3 eV can differ, since a flatter band nearby can outweigh that state.", "The rest of the states lies in shells that aren't named, such as most elements' outer s, or in no orbital, as between the atoms.", "These states are calculated without spin–orbit coupling, which would split I 5p.", "The remaining notes are on the crystal's structure and ground state.", "In a crystal of molecules, the gap in r²SCAN+rVV10 was typically 35 to 45% narrower than by G₀W₀ in our tests."], "structure": {"cell": {"a": 7.761, "b": 9.486, "c": 10.046, "alpha": 114.08, "beta": 91.57, "gamma": 97.04}, "sites": [["C", "2i", 0.0042, 0.2819, 0.2837], ["C", "2i", 0.0614, 0.321, 0.4282], ["C", "2i", 0.1364, 0.7705, 0.1393], ["C", "2i", 0.1213, 0.2577, 0.1772], ["C", "2i", 0.1438, 0.9167, 0.2582], ["C", "2i", 0.2191, 0.9424, 0.3944], ["C", "2i", 0.2151, 0.6542, 0.1607], ["C", "2i", 0.1949, 0.3656, 0.7083], ["C", "2i", 0.2397, 0.3381, 0.4662], ["C", "2i", 0.288, 0.8229, 0.4152], ["C", "2i", 0.289, 0.6792, 0.2961], ["C", "2i", 0.3, 0.2789, 0.216], ["C", "2i", 0.3586, 0.3213, 0.3602], ["C", "2i", 0.3436, 0.9749, 0.6717], ["H", "2i", 0.0324, 0.663, 0.4911], ["H", "2i", 0.0907, 1.0099, 0.2444], ["H", "2i", 0.1337, 0.7352, 0.7493], ["H", "2i", 0.1246, 0.466, 0.7451], ["H", "2i", 0.1026, 0.2574, 0.6649], ["H", "2i", 0.2239, 0.056, 0.484], ["H", "2i", 0.2117, 0.5422, 0.0686], ["H", "2i", 0.2079, 0.9928, 0.6861], ["H", "2i", 0.2776, 0.3703, 0.7997], ["H", "2i", 0.348, 0.5896, 0.3133], ["H", "2i", 0.3975, 0.9577, 0.7641], ["H", "2i", 0.4194, 0.0765, 0.6651], ["H", "2i", 0.496, 0.3391, 0.3935], ["O", "2i", 0.1157, 0.0883, 0.9349], ["O", "2i", 0.3108, 0.369, 0.6009], ["O", "2i", 0.3562, 0.8354, 0.5451], ["N", "2i", 0.0612, 0.7235, -0.0026], ["N", "2i", 0.054, 0.2019, 0.0262], ["I", "2i", 0.4906, 0.266, 0.0688]], "relaxed_in": "r²SCAN+rVV10", "starting_structure": "a measured one from the Crystallography Open Database"}, "values": {"filled_shells": {"C 2p": {"electrons_per_atom": 2.8, "centre_eV": -5.34, "lower_mark_eV": -9.7, "upper_mark_eV": -1.5}, "H 1s": {"electrons_per_atom": 0.7, "centre_eV": -5.93, "lower_mark_eV": -10.0, "upper_mark_eV": -3.2}, "O 2p": {"electrons_per_atom": 4.2, "centre_eV": -4.39, "lower_mark_eV": -8.3, "upper_mark_eV": -0.9}, "N 2p": {"electrons_per_atom": 2.7, "centre_eV": -5.47, "lower_mark_eV": -9.7, "upper_mark_eV": -1.4}, "I 5p": {"electrons_per_atom": 4.9, "centre_eV": -1.91, "lower_mark_eV": -4.8, "upper_mark_eV": -0.8}}, "shares_within_0.3_eV_of_the_valence_band_top_percent": {"C 2p": 53, "O 2p": 30, "N 2p": 11, "I 5p": 3, "H 1s": 2, "the rest": 1}, "shares_within_0.3_eV_of_the_conduction_band_bottom_percent": {"N 2p": 41, "C 2p": 35, "O 2p": 20, "H 1s": 1, "the rest": 3}, "shares_of_the_highest_filled_state_percent": {"C 2p": 50, "O 2p": 31, "N 2p": 11, "I 5p": 4, "H 1s": 2, "the rest": 1}, "shares_of_the_lowest_empty_state_percent": {"N 2p": 40, "C 2p": 35, "O 2p": 21, "H 1s": 1, "the rest": 3}}, "ground_state": {"method": "r²SCAN+rVV10", "program": "our DFT code", "energy_above_hull_meV_per_atom": 361, "magnetic_order": "none"}, "notes_on_the_results": {"notes": ["The remaining notes are on the crystal's structure and ground state.", "Its volume ends 8% smaller than in the measured structure from which it began. The calculation leaves out thermal and zero-point expansion."]}, "run_times": {"this_property": ["Our DFT code, r²SCAN+rVV10 single point with density of states (66 atoms, 36 k-points, 336-point k-mesh for the density of states): 5.5 min on 16 vCPUs (Intel Xeon)."]}}